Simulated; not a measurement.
{"formula": "BaLaSn2", "space_group": "Cmcm", "property": "electric field gradients and quadrupole couplings", "method": {"name": "r²SCAN", "program": "dft", "known_error": "These runs use the DFT code's usual PAW data, as the ground state did."}, "notes": ["The gradients are for atoms at rest. Vzz is the tensor's principal value of largest size. A coupling is the size of eQVzz/h, for the isotope's tabulated quadrupole moment Q (Stone, IAEA, INDC(NDS)-0833, 2021).", "Spin–orbit coupling is left out, which can move the gradients at and beside Sn. In our tests it moved some heavy elements' by next to nothing, and Bi's in Bi₂Se₃ by over half.", "The gradients are those of the magnetic state, whose order, uneven filling of the orbitals or slight distortion can give a site a gradient or an asymmetry that the structure's symmetry forbids. Where it makes a site's atoms differ, the largest is given. An NQR line leaves out the hyperfine field of that order, which would split it."], "caution": "Some of these results are doubtful; see the notes after them.", "values": {"sites": {"Ba": {"Vzz_1e21_V_per_m2": -5.18, "asymmetry": 0.07, "isotope": "137Ba", "quadrupole_coupling_size_MHz": 29.6, "highest_NQR_line_MHz": 14.8}, "La": {"Vzz_1e21_V_per_m2": 8.1, "asymmetry": 0.52, "Vzz_axis": "along b", "isotope": "139La", "quadrupole_coupling_size_MHz": 40.4, "highest_NQR_line_MHz": 8.41}, "Sn": {"Vzz_1e21_V_per_m2": -16.7, "asymmetry": 0.71}}}, "structure": {"cell": {"a": 4.938, "b": 15.973, "c": 7.344}, "sites": [["Ba", "4c", 0, 0.2255, 0.25], ["La", "4c", 0, 0.9593, 0.25], ["Sn", "8f", 0, 0.4102, 0.5499]], "relaxed_in": "r²SCAN", "starting_structure": "a guess, made by putting other elements into another crystal's structure, and relaxing or resizing it with learned potentials"}, "ground_state": {"method": "r²SCAN", "program": "dft", "energy_above_hull_meV_per_atom": 33, "magnetic_order": "antiferromagnetic"}, "notes_on_the_results": {"notes": ["At Ba and Sn, a coarser mesh of k-points may change the gradient by up to a quarter, or by 0.04 × 10²¹ V/m² where it is small.", "The remaining notes are on the crystal's structure and ground state.", "Only some starts reach its moments, and DFT often gives such a metal moments that the real one lacks, so this one's may not be real."]}, "run_times": {"this_property": ["r²SCAN single point with electric field gradients (16 atoms, 350 k-points, spin-polarised): 2.1 min on 16 vCPUs (Intel Xeon).", "r²SCAN single point with electric field gradients on a coarser k-mesh as a check (16 atoms, 150 k-points, spin-polarised): 77 s on 16 vCPUs (Intel Xeon).", "Together these used 54 vCPU-minutes."]}}